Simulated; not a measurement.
{"step": "Ni(Me-amd)2* → Ni(Me-amd)* + Me-amd*", "covered_by": "Me-amd*, 2 in the cell, or 1.3 a nm²", "abbreviations": {"Me-amd": "N,N'-dimethylacetamidinate, C4H9N2"}, "face": "NiSi(111)", "about": "Part of a network of reactions for the thermal atomic layer deposition of NiSi on itself. The slab was cut from the crystal at rev-vdW-DF2's lattice (a = 5.156, b = 3.364, c = 5.600 Å), and is 8.2 Å thick, with its lowest 57% of atoms held and Ni and Si outermost. In rev-vdW-DF2 it had the lowest surface energy, by only 1 to 3%, of 39 endings of 9 low-index faces that aren't polar, each in its smallest cell, at chemical potentials midway between those of the film's equilibria with its two neighbouring solids. In rev-vdW-DF2's tests of this slab with Cl, CO and an adatom, a finer k-mesh than the energies' moved an energy of adsorption by up to 0.01 eV (0.8%), a wider cell (where the site was the same) by 0.009 eV (0.7%), and more held layers by 0.03 eV (2.3%), where the percentages are of those energies' mean size.", "method": "Plane-wave PAW DFT in our DFT code. rev-vdW-DF2 made the structures and vibrations, from starts that learned potentials proposed, and r²SCAN+rVV10, optB88-vdW and RPBE are single points on those structures. optB88-vdW is close kin to rev-vdW-DF2, so their agreement shows little. RPBE has no dispersion, so it binds large fragments too weakly, to the slab and to each other. A star marks what is adsorbed. Energies are electronic, with no zero-point energy unless they say so. PET-MAD ran with D3 dispersion. The slab is Ni56Si64, with its lowest 68 atoms held, in a cell of 1.54 nm² by 27.5 Å, with a dipole correction. Its k-mesh is 2×2 shifted for structures and 3×3 shifted for energies, which are extrapolated from a Gaussian smearing of 0.2 eV. Each energy had a search for lower electronic states. rev-vdW-DF2's also tested for a magnet, and the other methods have spin only where it found one. In a bond or a structure the slab's atoms are marked (s) and the layer's (l), and z is from the slab's highest atom under the layer alone. Atoms count as bonded within 1.22 times the sum of their covalent radii plus 0.1 Å, and hollows of different stacking aren't told apart. Wavenumbers are with the slab held still, so by the reduced mass the stretch of a bond to one of its atoms is too low, by up to about half where that atom is much the lighter. The layer is held still too, so the stretch of a heavy atom's bond to one of its light atoms can be several times too low. The layer's copies are spectators, and whatever the equation names is added to them. Every structure has that same count, which stay whole on the slab but are arranged anew, and its energy is taken against the layer alone, as its own search arranged it, which needn't be the lowest way. What is added can squeeze the spectators into the rest of a small cell, which can cost more than on a wide face at this coverage. Only a metal atom that is added, bare or in a complex, may bond to spectators, and not if one of its ligands is their like. Any other bond to one counts as another species, and so as another step. Whether such a layer would form, or last at a process's temperature, isn't tested here. Each reactant and product is at its lowest found, in a cell of its own with the whole layer. But Ni(Me-amd)2* was sought by landing the free molecule, so a lower form may lie behind a barrier. A path may pass through such a form, and the values still count from the given one.", "the_layer_alone_in_rev-vdW-DF2": {"copies_by_their_bonds": {"N to 1 Si (×2)": 1, "C to 1 Si; N to 1 Si (×2)": 1}}, "search": "The learned potential PET-MAD began 32 scans, tried tops in 112 further arrangements of the spectators, and refined the lowest. DFT tried 3 of its lowest paths, and a lower one may exist. Moves between sites, of the spectators too, are taken to be faster than the step.", "known_errors": ["Against 15 barriers of small molecules on Ru, Rh, Ir and NiAl, derived from measurements (three are those of functionals that match molecular beams, one of them RPBE), the mean absolute error was 0.41 eV (46% of the mean size) in rev-vdW-DF2, 0.50 (55%) in r²SCAN+rVV10, 0.35 (39%) in optB88-vdW and 0.16 (18%) in RPBE. On average rev-vdW-DF2 put the 7 from the gas 0.56 eV (77%) too low, the 5 splittings on the surface 0.29 eV (31%) too low and the 3 recombinations 0.28 eV (22%) too high. In rev-vdW-DF2, 29 differences between them of over 0.2 eV (0.87 on average) were 58% off, and 86% had the right sign. So rev-vdW-DF2 missed our pass mark (0.2 eV and 25%, with differences under 50% off and 85% right in sign). RPBE met it. Trends between faces are barely tested. No measured case had a halogen, a precursor or a large ligand, or was on Mo or a silicide.", "In all 26 whole reactions that were checked against tabulated enthalpies (of metal halides, carbonyls and RuO₄), all four methods put the way from the gaseous precursor to the film too far uphill, by a mean 1.6 to 1.9 eV a molecule (47% to 57% of the mean size). Their spread doesn't show this error, and how it's shared among the steps is unknown.", "That check is of clean faces. Among spectators only two values were checked, water's binding among O on Ru and CO's barrier to burning among O on Rh (with 0.44 of a layer, against the measured 0.5), and the mean absolute error was 0.18 eV (20% of the mean size) in rev-vdW-DF2, 0.33 (37%) in r²SCAN+rVV10, 0.18 (21%) in optB88-vdW and 0.27 (30%) in RPBE. These are too few for a pass.", "A lower arrangement may exist. A fragment that is no step's reactant has seldom had such a start.", "Of 161 random states and tops on covered faces, a search twice as long from another seed found one lower by over 0.1 eV for 29 (18%), by 1.12 eV at most, and only a higher one for 25. It found one for 1 of the 2 that had none.", "In 14 random cases with no spin in the narrower cells, VASP's r²SCAN+rVV10 gave the saddles' heights over their two ends within 0.008 eV of this program's on average (1.0% of their mean size), and 0.04 eV at worst."], "outcome": "The top is a saddle that was converged on DFT's forces, with a negative curvature along its mode. DFT relaxations from its two sides gave the structures before and after it. Those could stop at 0.05 eV/Å, so either may be a shelf and no true minimum.", "top_above_the_reactants_eV": {"covered": {"rev-vdW-DF2": 0.54, "r²SCAN+rVV10": 0.65, "optB88-vdW": 0.55, "RPBE": -0.1, "range": "0.75 eV, 163% of their mean size (0.11 eV without RPBE)"}, "clean": {"rev-vdW-DF2": 0.2, "r²SCAN+rVV10": 0.25, "optB88-vdW": 0.21, "RPBE": 0.15}}, "top_above_the_free_molecule_eV": {"covered": {"rev-vdW-DF2": -3.68, "r²SCAN+rVV10": -3.95, "optB88-vdW": -3.87, "RPBE": -1.2, "range": "2.75 eV, 87% of their mean size (0.27 eV without RPBE)", "signs": "agree"}, "clean": {"rev-vdW-DF2": -4.67, "r²SCAN+rVV10": -5.09, "optB88-vdW": -4.75, "RPBE": -2.2}}, "rise_of_the_top_from_the_clean_face_eV": {"rev-vdW-DF2": 0.99, "r²SCAN+rVV10": 1.14, "optB88-vdW": 0.88, "RPBE": 1.01, "range": "0.26 eV, 26% of their mean size (0.26 eV without RPBE)", "signs": "agree"}, "entrance": "PET-MAD pressed the molecule through the layer onto the slab and lifted it off in several ways, and DFT relaxed only the highest point of the lowest one or two, with the height of its centre held and springs that keep its bonds from stretching far, which can raise it. A point whose layer then moved by over 0.8 Å is passed over, so the easiest way in may be lower. It lay 3.8 Å from the slab, and at -0.56 eV against the free molecule in rev-vdW-DF2. So no clear barrier over the gas was seen, but the potential may hide one further in. The layer moved by up to 0.3 Å in that relaxation, so a point further in may lie higher.", "rates": {"about": "By transition-state theory, at kT/h over the highest in free energy of the top and the two sides, with no tunnelling, diffusion or count of equivalent paths. Where two fragments meet, a constant is per site, and is to be multiplied by both coverages. The adsorbate's atoms vibrate harmonically on a rigid slab, with imaginary modes and those under 50 cm⁻¹ raised to that, which understates the entropy of what is loosely bound. They leave out the layer's own vibrations and the entropy of its arrangements. The products apart have no energy here, so no rise to them is counted.", "°C": [200, 300, 400], "forward": {"rev-vdW-DF2_zero_point_change_to_the_top_eV": -0.03, "rev-vdW-DF2_prefactor_over_the_top_at_300_°C_per_s": "2.7e+13", "log10_rate_constant_per_s": {"rev-vdW-DF2": [7.9, 8.9, 9.6], "r²SCAN+rVV10": [6.8, 8.0, 8.8], "optB88-vdW": [7.9, 8.9, 9.6], "RPBE": [13.0, 13.1, 13.1], "range": [6.2, 5.1, 4.3], "range_without_RPBE": [1.1, 0.9, 0.8]}}, "from_the_gas": {"about": "Of an ideal gas that is trapped at every collision, and then either leaves or takes this step, on 15 sites a nm². It assumes a free way to where the path begins, which may be a ready hole in the layer, so the real chance may be orders of magnitude lower.", "collisions_per_site_and_s_at_10_Pa": [5300.0, 4800.0, 4500.0], "log10_chance_per_collision_if_the_way_in_is_free": {"rev-vdW-DF2": [0.0, 0.0, 0.0], "r²SCAN+rVV10": [0.0, 0.0, 0.0], "optB88-vdW": [0.0, 0.0, 0.0], "RPBE": [-0.1, -1.0, -2.1], "range": [0.1, 1.0, 2.1], "range_without_RPBE": [0.0, 0.0, 0.0]}}}, "in_rev-vdW-DF2": {"apart": {"Ni(Me-amd)2*": "Ni to 3 Si; N to 1 Si (×2)"}, "along_the_path": {"before": {"eV_against_the_top_on_the_structures_mesh": -0.33, "parting_Ni1–N12_Å": 2.28, "bonded": "Ni to 2 Ni and 3 Si; N to 1 Ni; N to 1 Si (×2)"}, "top": {"eV_against_the_top_on_the_structures_mesh": 0.0, "parting_Ni1–N12_Å": 3.14, "bonded": "Ni to 2 Ni and 3 Si; N to 1 Ni; N to 1 Si (×2)"}, "after": {"eV_against_the_top_on_the_structures_mesh": -0.75, "parting_Ni1–N12_Å": 3.96, "bonded": "Ni to 2 Ni and 3 Si; N to 1 Ni; N to 1 Si (×2)"}}, "at_the_top": {"bonds_to_the_slab_Å": {"Ni1–Si(s)": [2.16, 2.19, 2.79], "Ni1–Ni(s)": [2.46, 2.69], "N6–Ni(s)": [2.03], "N12–Si(s)": [1.82], "N21–Si(s)": [1.82]}, "own_bonds_Å": {"C2–N6": 1.46, "N6–C7": 1.32, "C7–C8": 1.51, "C7–N12": 1.36, "N12–C13": 1.46, "C17–N21": 1.46, "N21–C22": 1.36, "C22–C23": 1.51, "Ni1–N27": 1.94, "C22–N27": 1.32, "N27–C28": 1.46}, "bader_charge_e": -1.57, "bader_charges_e": {"Ni1": -0.09, "C2": 0.34, "N6": -1.1, "C7": 1.03, "C8": 0.01, "N12": -1.41, "C13": 0.33, "C17": 0.34, "N21": -1.4, "C22": 1.0, "C23": 0.01, "N27": -1.09, "C28": 0.33}, "work_function_eV": {"the_layer_alone": 3.46, "with_it": 2.28}, "wavenumbers_cm-1": "52i 53 62 76 79 84 105 112 121 128 137 154 156 185 189 218 227 236 245 258 265 284 295 297 305 363 375 402 413 535 535 552 556 624 633 811 817 968 971 996 999 1031 1036 1070 1072 1090 1092 1109 1111 1135 1136 1175 1176 1337 1342 1353 1359 1378 1379 1404 1409 1411 1413 1422 1427 1431 1435 1439 1441 1445 1450 1451 1455 1527 1540 2876 2894 2897 2906 2927 2930 2935 2943 2951 2959 2988 2992 2999 3002 3011 3018 3046 3046", "to_the_nearest_spectators_Å": ["H3–H(l) 2.22", "H14–H(l) 2.30"], "structure_Å": "Ni1 0.00 0.00 0.39; C2 1.70 -3.17 2.81; H3 2.62 -3.65 3.17; H4 1.08 -2.91 3.69; H5 1.15 -3.91 2.21; N6 1.99 -2.01 1.98; C7 2.49 -0.94 2.56; C8 2.74 -0.87 4.05; H9 1.83 -0.50 4.57; H10 3.56 -0.18 4.29; H11 2.98 -1.86 4.46; N12 2.80 0.15 1.81; C13 3.15 1.42 2.44; H14 4.17 1.41 2.87; H15 3.13 2.20 1.67; H16 2.43 1.69 3.22; C17 -1.73 -3.15 3.03; H18 -1.50 -4.05 2.43; H19 -2.82 -3.16 3.21; H20 -1.21 -3.24 3.99; N21 -1.30 -1.98 2.28; C22 -1.21 -0.76 2.88; C23 -1.83 -0.55 4.24; H24 -1.06 -0.53 5.04; H25 -2.36 0.41 4.27; H26 -2.54 -1.34 4.48; N27 -0.63 0.22 2.21; C28 -0.59 1.54 2.83; H29 0.16 2.15 2.32; H30 -1.56 2.07 2.70; H31 -0.34 1.50 3.90; Ni(s) 1.27 0.20 -1.71; Si(s) 0.34 1.98 -0.49; Si(s) -0.86 -1.98 0.51; Ni(s) 1.64 -2.08 -0.02; Si(s) 2.76 -0.06 0.00; H(l) 2.65 -5.87 3.18; H(l) 6.24 0.69 3.56"}}, "notes": ["Where a top lies below the reactants or the products, the barrier is only the rise to the higher of those."], "notes_on_the_results": {"doubts": ["The top, with the layer, moves an atom of the slab by about 1.42 Å, so it doesn't simply lie on the face as that was cut."]}, "run_times": ["a search for a fragment's layers with the learned potential PET-MAD (240 atoms): 5,788 s on 16 vCPUs (AMD EPYC).", "anneals by molecular dynamics, and relaxations with a learned potential, and not DFT (150 atoms): 118 s on one shared H100.", "relaxations with a learned potential, and not DFT (150 atoms): 2 s on one shared H100.", "rev-vdW-DF2 relaxation of a slab in our DFT code, 5 runs (150 atoms): 253 to 1,076 s each on 16 vCPUs (AMD EPYC, Intel Xeon).", "rev-vdW-DF2 single point on a slab in our DFT code, with a search for lower electronic states, 3 runs (150 to 181 atoms): 98 to 1,162 s each on 16 vCPUs (AMD EPYC, Intel Xeon).", "a search for a fragment's poses with the learned potential PET-MAD (151 atoms): 2,340 s on 16 vCPUs (Intel Xeon).", "a search for a step's saddles with the learned potential PET-MAD, 2 runs (151 to 181 atoms): 2,263 to 3,171 s each on 16 vCPUs (AMD EPYC, Intel Xeon).", "a search for a fragment's poses among spectators with the learned potential PET-MAD (181 atoms): 4,228 s on 16 vCPUs (Intel Xeon).", "rev-vdW-DF2 search for a saddle and its ends in our DFT code, with the learned potential PET-MAD choosing the steps (181 atoms): 4,232 s on 16 vCPUs (Intel Xeon).", "r²SCAN+rVV10 single point on a slab in our DFT code, with a search for lower electronic states, 2 runs (150 to 181 atoms): 296 to 389 s each on 16 vCPUs (AMD EPYC).", "optB88-vdW single point on a slab in our DFT code, with a search for lower electronic states, 2 runs (150 to 181 atoms): 91 to 146 s each on 16 vCPUs (AMD EPYC).", "RPBE single point on a slab in our DFT code, with a search for lower electronic states, 2 runs (150 to 181 atoms): 101 to 178 s each on 16 vCPUs (AMD EPYC, Intel Xeon).", "rev-vdW-DF2 force constants of an adsorbate by finite differences in our DFT code, 6 runs (181 atoms): 995 to 1,927 s each on 16 vCPUs (AMD EPYC, Intel Xeon)."]}